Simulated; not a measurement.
{"formula": "La3Ge2Cl", "space_group": "Immm", "property": "electric field gradients and quadrupole couplings", "method": {"name": "r²SCAN", "program": "dft", "known_error": "In our tests on 74 crystals, 83 quadrupole couplings of various elements lay typically 10% from the measured ones, and within 25% four times in five, though small ones can be far off."}, "notes": ["The gradients are for atoms at rest. Vzz is the tensor's principal value of largest size. A coupling is the size of eQVzz/h, for the isotope's tabulated quadrupole moment Q (Stone, IAEA, INDC(NDS)-0833, 2021). A site's number counts its element's sites in the structure's order."], "caution": "Some of these results are doubtful; see the notes after them.", "values": {"sites": {"La1": {"Vzz_1e21_V_per_m2": 20.6, "asymmetry": 0.08, "isotope": "139La", "quadrupole_coupling_size_MHz": 103, "highest_NQR_line_MHz": 22.0}, "La2": {"Vzz_1e21_V_per_m2": -12.0, "asymmetry": 0.3, "isotope": "139La", "quadrupole_coupling_size_MHz": 60.0, "highest_NQR_line_MHz": 12.7}, "Ge": {"Vzz_1e21_V_per_m2": 1.63, "asymmetry": 0.09, "isotope": "73Ge", "quadrupole_coupling_size_MHz": 7.72, "highest_NQR_line_MHz": 1.29}, "Cl": {"Vzz_1e21_V_per_m2": 0.75, "asymmetry": 0.33, "Vzz_axis": "along a", "isotope": "35Cl", "quadrupole_coupling_size_MHz": 1.47, "highest_NQR_line_MHz": 0.75}}}, "structure": {"cell": {"a": 4.399, "b": 6.14, "c": 13.204}, "sites": [["La", "2a", 0, 0, 0], ["La", "4i", 0, 0, 0.3242], ["Ge", "4j", 0.5, 0, 0.1624], ["Cl", "2d", 0.5, 0, 0.5]], "relaxed_in": "r²SCAN", "starting_structure": "a calculated one from the Alexandria database"}, "ground_state": {"method": "r²SCAN", "program": "dft", "energy_above_hull_meV_per_atom": 0, "magnetic_order": "none"}, "notes_on_the_results": {"notes": ["By Löwdin's projections, Cl's p orbital along the axis of Vzz holds 1.80 electrons, and the two across it 1.79 each on average. These counts move charge from anions to cations, so they compare only between sites with like neighbours, and to about 0.03 electron. In our tests an imbalance of under 0.2 electron followed the gradient poorly.", "At La1, La2 and Ge, a coarser mesh of k-points may change the gradient by up to a quarter, or by 0.04 × 10²¹ V/m² where it is small."]}, "run_times": {"this_property": ["r²SCAN single point with electric field gradients, 2 runs (6 atoms): 14 s (1,125 k-points) and 23 s (2,560 k-points) on 16 vCPUs (Intel Xeon).", "r²SCAN single point (6 atoms, 480 k-points): 39 s on 4 vCPUs (Intel Xeon).", "Together these used 12 vCPU-minutes."]}}